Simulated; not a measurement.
{"formula": "La5Ir2Au", "space_group": "I4/mcm", "property": "Mössbauer parameters", "of": {"nucleus": "193Ir"}, "method": {"name": "r²SCAN", "program": "dft", "known_error": "These runs use the DFT code's usual PAW data, as the ground state did."}, "notes": ["The hyperfine field rests on the calculated magnetic order, leaves out its orbital and dipolar parts, which can be as large, and isn't given as a value. It has hardly been tested at this nucleus, and may be several times off.", "Spin–orbit coupling is left out, which can move the gradients at and beside Ir and Au. In our tests it moved some heavy elements' by next to nothing, and Bi's in Bi₂Se₃ by over half.", "The gradients are those of the magnetic state, whose order, uneven filling of the orbitals or slight distortion can give a site a gradient or an asymmetry that the structure's symmetry forbids."], "caution": "The crystal's structure or ground state is in some doubt; see the notes after the results.", "values": {"sites": {"Ir": {"isomer_shift_mm_per_s": 2.64, "quadrupole_splitting_mm_per_s": -1.81, "Vzz_1e21_V_per_m2": -10.8, "asymmetry": 0.75, "Vzz_axis": "at right angles to c (towards a neighbouring Ir)", "contact_hyperfine_field_T": null}}}, "structure": {"cell": {"a": 8.005, "c": 14.042}, "sites": [["La", "4c", 0, 0, 0], ["La", "16l", 0.1643, 0.6643, 0.1342], ["Ir", "8h", 0.3637, 0.8637, 0], ["Au", "4a", 0, 0, 0.25]], "relaxed_in": "r²SCAN", "starting_structure": "a calculated one from the Alexandria database"}, "ground_state": {"method": "r²SCAN", "program": "dft", "energy_above_hull_meV_per_atom": 19, "magnetic_order": "ferromagnetic", "kind_of_order_is_decided_in_this_method": false}, "notes_on_the_results": {"notes": ["The parameters are for atoms at rest. Velocities are for the γ ray of 73 keV. The splitting has the sign of eQVzz, for the ground level's tabulated quadrupole moment Q of +751 mb (Stone, IAEA, INDC(NDS)-0833, 2021).", "At Ir the calculation gives a contact hyperfine field of −6.4 T, counted as positive along the crystal's net spin moment.", "By Löwdin's projections in the DFT code, Ir's d orbitals hold 8.05 electrons, and dxy + dx²−y² − (dxz + dyz)/2 − dz² is +0.05, with z along the axis of Vzz. These counts move charge from anions to cations, so they compare only between sites with like neighbours, and to about 0.03 electron. A positive imbalance makes Vzz more positive, but uneven p orbitals, which aren't counted, often outweigh it.", "The isomer shift is against Ir metal, from the density at the nucleus by a straight line that is fitted to the measured shifts of 7 sites. So few sites make the known error itself unsure, and five of them are complex ions, which we calculated in salts of our own choice.", "The remaining notes are on the crystal's structure and ground state.", "The magnetic order is undecided, since a rougher run with opposed spins, which are slight within the atomic spheres, ended near or below parallel spins and wasn't followed up. DFT often gives a metal weak moments that the real one lacks, so this one's may not be real."]}, "run_times": {"this_property": ["r²SCAN single point with electric field gradients (16 atoms, 432 k-points, spin-polarised): 11 min on 16 vCPUs (Intel Xeon).", "r²SCAN single point with electric field gradients on a coarser k-mesh as a check (16 atoms, 200 k-points, spin-polarised): 8.7 min on 4 vCPUs (Intel Xeon).", "r²SCAN single point (16 atoms, 200 k-points, spin-polarised): 69 s on 16 vCPUs (AMD EPYC).", "Together these used 3.9 vCPU-hours."]}}